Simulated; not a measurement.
{"formula": "HfZnGaAl", "space_group": "Pmmm", "property": "electric field gradients and quadrupole couplings", "method": {"name": "r²SCAN", "program": "dft", "known_error": "In our tests on 74 crystals, 83 quadrupole couplings of various elements lay typically 10% from the measured ones, and within 25% four times in five, though small ones can be far off."}, "notes": ["The gradients are for atoms at rest. Vzz is the tensor's principal value of largest size. A coupling is the size of eQVzz/h, for the isotope's tabulated quadrupole moment Q (Stone, IAEA, INDC(NDS)-0833, 2021).", "Spin–orbit coupling is left out, which can move the gradients at and beside Hf. In our tests it moved some heavy elements' by next to nothing, and Bi's in Bi₂Se₃ by over half."], "caution": "Some of these results are doubtful; see the notes after them.", "structure": {"cell": {"a": 3.989, "b": 4.009, "c": 4.05}, "sites": [["Hf", "1a", 0, 0, 0], ["Zn", "1g", 0, 0.5, 0.5], ["Ga", "1f", 0.5, 0.5, 0], ["Al", "1d", 0.5, 0, 0.5]], "relaxed_in": "r²SCAN", "starting_structure": "a calculated one from the Alexandria database"}, "values": {"sites": {"Hf": {"Vzz_1e21_V_per_m2": 2.4, "asymmetry": 0.19, "isotope": "177Hf", "quadrupole_coupling_size_MHz": 196, "highest_NQR_line_MHz": 41.8}, "Zn": {"Vzz_1e21_V_per_m2": 4.95, "asymmetry": 0.45, "isotope": "67Zn", "quadrupole_coupling_size_MHz": 14.6, "highest_NQR_line_MHz": 4.22}, "Ga": {"Vzz_1e21_V_per_m2": 8.5, "asymmetry": 0.04, "isotope": "69Ga", "quadrupole_coupling_size_MHz": 35.1, "highest_NQR_line_MHz": 17.6}, "Al": {"Vzz_1e21_V_per_m2": 3.01, "asymmetry": 0.3, "Vzz_axis": "along b", "isotope": "27Al", "quadrupole_coupling_size_MHz": 10.7, "highest_NQR_line_MHz": 3.14}}}, "ground_state": {"method": "r²SCAN", "program": "dft", "energy_above_hull_meV_per_atom": 2, "magnetic_order": "none"}, "notes_on_the_results": {"notes": ["By Löwdin's projections, Al's p orbital along the axis of Vzz holds 0.69 electrons, and the two across it 0.85 each on average. These counts move charge from anions to cations, so they compare only between sites with like neighbours, and to about 0.03 electron. In our tests an imbalance of under 0.2 electron followed the gradient poorly.", "At Hf, Zn and Ga, a coarser mesh of k-points may change the gradient by up to a quarter, or by 0.04 × 10²¹ V/m² where it is small."]}, "run_times": {"this_property": ["r²SCAN single point with electric field gradients, 2 runs (4 atoms): 16 s (6,144 k-points) and 32 s (15,200 k-points) on 16 vCPUs (AMD EPYC).", "r²SCAN single point (4 atoms, 3,168 k-points): 36 s on 4 vCPUs (AMD EPYC).", "Together these used 15 vCPU-minutes."]}}